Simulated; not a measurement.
{"formula": "La2RhPd3Ga4", "space_group": "P-4m2", "property": "electric field gradients and quadrupole couplings", "method": {"name": "r²SCAN", "program": "our DFT code", "known_error": "In our tests on 74 crystals, 83 quadrupole couplings of various elements lay typically 10% from the measured ones, and within 25% four times in five, though small ones can be far off."}, "notes": ["The gradients are for atoms at rest. Vzz is the tensor's principal value of largest size. A coupling is the size of eQVzz/h, for the isotope's tabulated quadrupole moment Q (Stone, IAEA, INDC(NDS)-0833, 2021). A site's number counts its element's sites in the structure's order."], "caution": "Some of these results are doubtful; see the notes after them.", "structure": {"cell": {"a": 4.336, "c": 10.274}, "sites": [["La", "2g", 0, 0.5, 0.2495], ["Rh", "1a", 0, 0, 0], ["Pd", "1b", 0.5, 0.5, 0], ["Pd", "2g", 0, 0.5, 0.631], ["Ga", "1c", 0.5, 0.5, 0.5], ["Ga", "1d", 0, 0, 0.5], ["Ga", "2g", 0, 0.5, 0.8764]], "relaxed_in": "r²SCAN", "starting_structure": "a calculated one from the Alexandria database"}, "values": {"sites": {"La": {"Vzz_1e21_V_per_m2": 2.07, "asymmetry": 0.27, "isotope": "139La", "quadrupole_coupling_size_MHz": 10.3, "highest_NQR_line_MHz": 2.2}, "Rh": {"Vzz_1e21_V_per_m2": 2.32, "asymmetry": 0.0}, "Pd1": {"Vzz_1e21_V_per_m2": 5.3, "asymmetry": 0.0, "isotope": "105Pd", "quadrupole_coupling_size_MHz": 84.5, "highest_NQR_line_MHz": 25.4}, "Pd2": {"Vzz_1e21_V_per_m2": -2.03, "asymmetry": 0.3, "isotope": "105Pd", "quadrupole_coupling_size_MHz": 32.4, "highest_NQR_line_MHz": 9.55}, "Ga1": {"Vzz_1e21_V_per_m2": -2.79, "asymmetry": 0.0, "Vzz_axis": "along c", "isotope": "69Ga", "quadrupole_coupling_size_MHz": 11.5, "highest_NQR_line_MHz": 5.77}, "Ga2": {"Vzz_1e21_V_per_m2": -2.68, "asymmetry": 0.0, "Vzz_axis": "along c", "isotope": "69Ga", "quadrupole_coupling_size_MHz": 11.1, "highest_NQR_line_MHz": 5.54}, "Ga3": {"Vzz_1e21_V_per_m2": -3.31, "asymmetry": 0.6, "Vzz_axis": "along c (towards a neighbouring Pd)", "isotope": "69Ga", "quadrupole_coupling_size_MHz": 13.7, "highest_NQR_line_MHz": 7.24}}}, "ground_state": {"method": "r²SCAN", "program": "our DFT code", "energy_above_hull_meV_per_atom": 9, "magnetic_order": "none"}, "notes_on_the_results": {"notes": ["By Löwdin's projections, Ga1's p orbital along the axis of Vzz holds 0.79 electrons, and the two across it 0.70 each on average; Ga2's p orbital along the axis of Vzz holds 0.78 electrons, and the two across it 0.71 each on average; Ga3's p orbital along the axis of Vzz holds 0.82 electrons, and the two across it 0.73 each on average. These counts move charge from anions to cations, so they compare only between sites with like neighbours, and to about 0.03 electron. In our tests an imbalance of under 0.2 electron followed the gradient poorly.", "The gradient at Pd1 and Pd2 is what is left of large parts that cancel. In our repeats of gradients over 0.3 × 10²¹ V/m² that passed our other checks, our DFT code's and VASP's sizes differed by over a quarter at 3 of 36 sites of Pd and 12 of 55 of Pt.", "At La, Rh, Pd1 and Pd2, a coarser mesh of k-points may change the gradient by up to a quarter, or by 0.04 × 10²¹ V/m² where it is small."]}, "run_times": {"this_property": ["Our DFT code, r²SCAN single point with electric field gradients (10 atoms, 2,048 k-points): 22 s on 16 vCPUs (AMD EPYC).", "Our DFT code, r²SCAN single point with electric field gradients (10 atoms, 968 k-points): 60 s on 4 vCPUs (AMD EPYC).", "Our DFT code, r²SCAN single point (10 atoms, 486 k-points): 48 s on 4 vCPUs (AMD EPYC).", "Together these used 13 vCPU-minutes."]}}